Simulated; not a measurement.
{"formula": "Tl3GeTe3", "space_group": "P-1", "property": "relaxed structure and formation energy", "method": {"name": "r²SCAN+rVV10", "program": "our DFT code"}, "notes": ["A learned potential took the relaxation's first steps, and DFT finished it. No distortion of lower symmetry was looked for, except any that an order of spins or orbitals brings, so the crystal may be unstable against one.", "The values with spin–orbit coupling rest on a further run, with no atom moved. All the others leave it out. In our tests on six compounds, our DFT code and VASP differed by 0.01 eV per atom on average in the coupling's effect on the formation energy.", "The hull is built from a list of measured and predicted phases of these elements, in the same method. Most of those were relaxed by a learned potential and then loosely by DFT, which in a few left the potential's cell as it was.", "Without spin–orbit coupling, which lowers free atoms of Tl, Pb, Bi and Po, the cohesive energy is too high.", "A label such as Tl1 counts that element's sites, in the structure's order.", "The formation energy is relative to hcp Tl, diamond Ge and trigonal Te.", "Our list of phases has no other structure of this formula, so none was compared.", "Without spin–orbit coupling, a narrow gap in r²SCAN+rVV10 of a compound of Sb, Te, Hg or Tl can be too wide as well as too narrow.", "With spin–orbit coupling a gap in r²SCAN+rVV10 is usually too narrow, so it needn't be nearer the real one than the gap without."], "caution": "Some of these results are doubtful; see the notes after them.", "values": {"formation_energy_eV_per_atom": -0.284, "energy_above_hull_meV_per_atom": 0, "cohesive_energy_eV_per_atom": 2.95, "band_gap_eV": 0.78, "gap_is_direct": false, "least_direct_gap_eV": 0.81, "density_g_per_cm3": 7.51, "volume_Å3_per_atom": 33.75, "magnetic_order": "none", "formation_energy_with_spin_orbit_eV_per_atom": -0.234, "band_gap_with_spin_orbit_eV": 0.68, "least_direct_gap_with_spin_orbit_eV": 0.71, "dimensions_of_bonding": 3, "is_polar": false, "nearest_neighbours_Å": {"Ge–Ge": 2.44, "Ge–Te": 2.57, "Tl–Te": 3.28}, "neighbours": {"Tl1": "5 Te at 3.32 to 3.58 Å and 1 Tl at 3.75 Å [1 more Te at 4.07 Å]", "Tl2": "5 Te at 3.34 to 3.66 Å and 2 Tl at 3.57 and 3.71 Å [1 more Te at 4.17 Å]", "Tl3": "6 Te at 3.35 to 3.71 Å and 1 Tl at 3.57 Å", "Tl4": "5 Te at 3.28 to 3.74 Å, 2 Tl at 3.57 and 3.71 Å and 1 Ge at 3.72 Å [1 more Te at 4.19 Å]", "Tl5": "5 Te at 3.28 to 3.51 Å and 2 Tl at 3.57 and 3.72 Å [1 more Te at 4.08 Å]", "Tl6": "6 Te at 3.29 to 3.58 Å [TlTe₆ octahedron, angles 76 to 114°; 1 more Te at 4.28 Å]", "Ge1 and Ge2": "1 Ge at 2.44 Å and 3 Te at 2.57 to 2.60 Å [GeTe₃, with angles of 109, 111, 115 and 116°]", "Te1, Te2, Te5 and Te6": "1 Ge at 2.57 to 2.60 Å and 5 Tl at 3.28 to 3.74 Å", "Te3 and Te4": "1 Ge at 2.59 Å and 6 Tl at 3.28 to 3.71 Å"}, "lowest_mixture_of_other_formulas": [{"formula": "Tl2GeTe3", "space_group": "Pnma", "share_of_atoms": 0.571, "formation_energy_eV_per_atom": -0.247, "structure_is_from": "the Materials Project"}, {"formula": "Tl5Te3", "space_group": "I4/mcm", "share_of_atoms": 0.381, "formation_energy_eV_per_atom": -0.338, "structure_is_from": "the Materials Project"}, {"formula": "Ge", "share_of_atoms": 0.048}], "energy_above_that_mixture_meV_per_atom": -14}, "measured": ["Measured: density 7.68 g/cm³ (triclinic, X-ray density).", "Measured: density 7.61 g/cm³ (experimental density, not X-ray)."], "structure": {"cell": {"a": 9.477, "b": 9.712, "c": 10.528, "alpha": 89.39, "beta": 83.5, "gamma": 79.01}, "sites": [["Tl", "2i", 0.01, 0.3824, 0.3579], ["Tl", "2i", 0.141, 0.2232, 0.9129], ["Tl", "2i", 0.1843, 0.7155, 0.2374], ["Tl", "2i", 0.3082, 0.8501, 0.8418], ["Tl", "2i", 0.4029, 0.0408, 0.3564], ["Tl", "2i", 0.4023, 0.4343, 0.6547], ["Ge", "2i", 0.0778, 0.9818, 0.5859], ["Ge", "2i", 0.4076, 0.4272, 0.0151], ["Te", "2i", 0.0825, 0.0712, 0.2115], ["Te", "2i", 0.1853, 0.208, 0.594], ["Te", "2i", 0.1841, 0.5627, 0.9163], ["Te", "2i", 0.2858, 0.7701, 0.524], ["Te", "2i", 0.3671, 0.3818, 0.2573], ["Te", "2i", 0.5034, 0.1957, 0.8909]], "relaxed_in": "r²SCAN+rVV10", "before_relaxation": {"source": "a calculated one from the Materials Project", "space_group": "P-1", "cell": {"a": 9.706, "b": 9.895, "c": 10.633, "alpha": 89.44, "beta": 82.97, "gamma": 79.24}, "sites": [["Tl", "2i", 0.0106, 0.3747, 0.3499], ["Tl", "2i", 0.1416, 0.2272, 0.9106], ["Tl", "2i", 0.1894, 0.7166, 0.2392], ["Tl", "2i", 0.312, 0.8424, 0.8394], ["Tl", "2i", 0.387, 0.0471, 0.3505], ["Tl", "2i", 0.4029, 0.4285, 0.6577], ["Ge", "2i", 0.0764, 0.9844, 0.5851], ["Ge", "2i", 0.4091, 0.4281, 0.0167], ["Te", "2i", 0.0774, 0.0667, 0.21], ["Te", "2i", 0.175, 0.2113, 0.5911], ["Te", "2i", 0.1889, 0.5591, 0.9214], ["Te", "2i", 0.2817, 0.7773, 0.5273], ["Te", "2i", 0.3687, 0.3847, 0.2577], ["Te", "2i", 0.497, 0.201, 0.8903]]}}, "notes_on_the_results": {"notes": ["Through its 5 to 6 Te, each Tl shares faces with 1 to 3 Tl, edges with 1 to 4 Tl and 1 to 2 Ge, and corners with 10 to 14 Tl (Tl–Te–Tl 62 to 167°) and 1 to 4 Ge. Through its 3 Te, each Ge shares edges with 4 Tl, and corners with 8 Tl.", "No moments survive from a start with parallel spins.", "The band gap is indirect, from a point near k = (0.14, 0.5, −0.36) to the zone-boundary point k = (0, 0.5, −0.5). At their nearest, the two edges' k-points lie 0.12 Å⁻¹ apart. The least direct gap lies at the zone-boundary point k = (0, 0.5, −0.5). Here k is in the reciprocal axes of the conventional cell.", "Its band edges weren't searched for again with spin–orbit coupling, so its gap with that may be too wide."], "on_the_method": {"known_error": "On compounds with a large volume per atom in our tests, it missed measured formation enthalpies by 0.06 eV per atom and volumes by 1.7% on average. Its competing phases and elements may have used any of our builds. Put on one zero, their energies agreed within 0.13 meV per atom in nine of ten, but about one magnetic run in fifty ended in another state."}}, "run_times": {"relaxation_and_ground_state": ["The learned potential PET-MAD, first guess at the structure, which DFT may not use (28 atoms): 13 s on 4 vCPUs (Intel Xeon).", "Our DFT code, r²SCAN+rVV10 single point, 2 runs (28 atoms): 49 s (18 k-points) and 52 s (12 k-points, spin-polarised) on 4 vCPUs (Intel Xeon).", "Our DFT code, r²SCAN+rVV10 relaxation, 2 runs (28 atoms): 5 s (48 k-points, 4 steps) and 5 s (12 k-points, 8 steps) on one H100 GPU.", "Our DFT code, r²SCAN+rVV10 single point with band energies, 2 runs (28 atoms, 36 k-points): 51 s (bands at 67 k-points) and 66 s (bands at 115 k-points) on 16 vCPUs (AMD EPYC).", "Our DFT code, r²SCAN+rVV10 single point with band energies (28 atoms, 36 k-points, bands at 15 k-points): 1.7 min on 4 vCPUs (Intel Xeon 6975P-C).", "Our DFT code, r²SCAN+rVV10+SOC single point with band energies (28 atoms, 18 k-points, bands at 14 k-points): 53 s on 16 vCPUs (Intel Xeon).", "Together these used 60 vCPU-minutes and 10 s of an H100."]}}